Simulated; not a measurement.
{"formula": "Ba6TeS5", "space_group": "C2/m", "property": "electronic permittivity and Born charges", "method": {"name": "HSE06 perturbation theory, with the ions held, on the structure from r²SCAN+rVV10", "program": "dft", "known_error": "In our tests of HSE06 on 19 crystals without moments, the electronic permittivity was typically 2% from the measured one, and at worst 35% too low."}, "notes": ["The indices and the reflectance, at normal incidence, hold well below the gap and above the vibrations, and the polarisability is by Clausius and Mossotti's relation. A single permittivity is a mean over directions, and the single index and the reflectance follow from the mean electronic permittivity. The principal indices are listed lowest first, and the birefringence is their spread.", "Tensors have x along a and y in the plane of a and b, and a Born tensor is that of the atom at its site's listed position, with a row for each direction of the field. An element's sites are numbered in the structure's order.", "The structure's stability wasn't tested in HSE06.", "The values leave out spin–orbit coupling.", "The remaining notes are on the crystal's structure and ground state.", "The gap in r²SCAN+rVV10 is typically 20 to 30% too narrow, by our tests.", "With spin–orbit coupling a gap in r²SCAN+rVV10 is usually too narrow, so it needn't be nearer the real one than the gap without."], "values": {"electronic_permittivity": 4.49, "refractive_index": 2.12, "principal_refractive_indices": [2.118, 2.12, 2.121], "birefringence": 0.002, "reflectance_below_the_gap": 0.129, "electronic_polarisability_Å3_per_formula_unit": 52.9, "electronic_permittivity_tensor": [[4.49, 0, 0], [0, 4.5, 0], [0, 0, 4.49]], "born_charges_e": [{"site": "Ba1", "mean": 2.56, "tensor": [[2.62, 0, -0.06], [0, 2.49, 0], [-0.06, 0, 2.57]]}, {"site": "Ba2", "mean": 2.55, "tensor": [[2.52, 0.07, 0.03], [0.05, 2.58, 0.05], [0.03, 0.05, 2.54]]}, {"site": "Te", "mean": -2.29, "tensor": [[-2.29, 0, -0.02], [0, -2.32, 0], [-0.02, 0, -2.25]]}, {"site": "S1", "mean": -2.62, "tensor": [[-2.68, 0, 0.1], [0, -2.55, 0], [0.1, 0, -2.64]]}, {"site": "S2", "mean": -2.59, "tensor": [[-2.61, 0, 0.01], [0, -2.58, 0], [0.01, 0, -2.57]]}, {"site": "S3", "mean": -2.62, "tensor": [[-2.57, 0, -0.06], [0, -2.64, 0], [-0.06, 0, -2.64]]}]}, "structure": {"cell": {"a": 7.965, "b": 13.789, "c": 7.955, "beta": 109.55}, "sites": [["Ba", "4i", 0.2614, 0, 0.7402], ["Ba", "8j", 0.2397, 0.3255, 0.7443], ["Te", "2a", 0, 0, 0], ["S", "2d", 0, 0.5, 0.5], ["S", "4g", 0, 0.333, 0], ["S", "4h", 0, 0.1642, 0.5]], "relaxed_in": "r²SCAN+rVV10", "starting_structure": "a calculated one from the Alexandria database"}, "ground_state": {"method": "r²SCAN+rVV10", "program": "dft", "energy_above_hull_meV_per_atom": 27, "magnetic_order": "none"}, "run_times": {"this_property": ["HSE06 single point (12 atoms, 18 k-points): 29 s on 16 vCPUs (Intel Xeon).", "HSE06 DFPT permittivity and Born charges with their ground state (12 atoms, 18 k-points, further k-points of its own for the field's response): 3.4 min on 32 vCPUs (Intel Xeon).", "Together these used 2.0 vCPU-hours."]}}